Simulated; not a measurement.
{"formula": "SnS2", "space_group": "R-3m", "property": "point defect", "of": {"defect": "S on Sn's site", "site": ["Sn", "3a", 0, 0, 0]}, "method": {"name": "DD-RSH-CAM supercell at one k-point, with the atoms held where r²SCAN+rVV10 left them after a search in PBEsol, and corrected for its size", "program": "VASP 6.6.1, with our DFT code for the band gap and the permittivities, and pydefect 0.10.1 for the correction", "known_error": "This sort of defect wasn't checked systematically, but donors' levels deeper than 0.1 eV were 0.4 eV from measured ones on average, and anion vacancies' 0.2 eV."}, "notes": ["Charges from +2 to 0 were calculated, in a supercell of 63 atoms whose images lie 9.7 Å apart. There, at one mean-value k-point, away from Γ, VASP relaxed eleven defect structures with PBEsol, and then, with r²SCAN+rVV10, the best at each charge that the defect held. A relaxation stops, often at its first step in the second functional, once it is predicted to gain under 4 meV more in the first or 8 meV in the second, and that gain is counted. One that runs out of steps may have up to 50 meV left. The size correction (after Kumagai and Oba) uses a static permittivity of 5.6 to 16.9 by axis. Of two sites it is on the one that is lowest at a charge of +2, by 0.03 eV in PBEsol. Its other charges were started only there, and on another site its levels may differ.", "VASP then ran DD-RSH-CAM on three of the defect's structures and on the perfect cell, with the atoms held. Those are the states that were stable in r²SCAN or might become so, and the hybrid hasn't tested any other charge. The valence-band top is the perfect cell's highest level, moved by r²SCAN's step from its k-point to the true top, and the gap of 2.7 eV is DD-RSH-CAM's by our DFT code. These values leave out spin–orbit coupling, which hardly changes the ground state's gap. DD-RSH-CAM's share of exact exchange falls from 100% at short range to 15% at long range, which is the inverse of the crystal's electronic permittivity, and is half way between at 0.4 Å.", "The remaining notes are on the crystal's structure and ground state.", "The gap in r²SCAN+rVV10 is typically 20 to 30% too narrow, by our tests."], "caution": "Some of these results are doubtful; see the notes after them.", "structure": {"cell": {"a": 3.661, "c": 53.699}, "sites": [["Sn", "3a", 0, 0, 0], ["Sn", "6c", 0, 0, 0.4445], ["S", "6c", 0, 0, 0.1385], ["S", "6c", 0, 0, 0.2494], ["S", "6c", 0, 0, 0.3606]], "relaxed_in": "r²SCAN+rVV10", "starting_structure": "a calculated one from the Materials Cloud three-dimensional crystals database, as copied in the data set Massive Atomic Diversity"}, "values": {"stable_charges": null, "transition_levels": null}, "ground_state": {"method": "r²SCAN+rVV10", "program": "our DFT code", "energy_above_hull_meV_per_atom": 0, "magnetic_order": "none"}, "notes_on_the_results": {"notes": ["Its levels in DD-RSH-CAM aren't settled, since not every run finished soundly.", "Counting from the valence-band top, the study from r²SCAN+rVV10's energies, in HSE06's gap of 2.3 eV, has (+2/0) at 0.19 eV. That puts (+2/0) 2.07 eV below HSE06's conduction-band bottom. Not all of that study's levels are settled.", "These further numbers aren't settled. By DD-RSH-CAM's own states, at +1 and 0, (+1/0) lies 0.44 eV above the valence-band top."]}, "run_times": {"this_property": ["Our DFT code, r²SCAN DFPT permittivity and Born charges with their ground state (9 atoms, 100 k-points, further k-points of its own for the field's response): 49 s on 4 vCPUs (Intel Xeon 6975P-C).", "Our DFT code, RPA@r²SCAN dielectric matrix at one q-point with its ground state (9 atoms, 16 k-points, 867 empty bands, 150 eV screening cutoff): 17 s on 16 vCPUs (AMD EPYC).", "Our DFT code, DD-RSH-CAM single point (9 atoms, 49 k-points): 29 s on 16 vCPUs (AMD EPYC).", "Our DFT code, DD-RSH-CAM's screened stand-in single point with band energies (9 atoms, 49 k-points, bands at 2 k-points): 42 s on 16 vCPUs (AMD EPYC).", "Our DFT code, r²SCAN single point, 2 runs (9 atoms): 4 s (49 k-points) and 8 s (200 k-points) on 4 vCPUs (AMD EPYC).", "Our DFT code, r²SCAN single point with band energies, 3 runs (9 atoms): from 6 s (49 k-points, bands at 28 k-points) to 8 s (49 k-points, bands at 39 k-points) on 4 vCPUs (AMD EPYC), summing to 21 s.", "Our DFT code, HSE06 single point with band energies (9 atoms, 49 k-points, bands at 2 k-points): 26 s on 16 vCPUs (AMD EPYC).", "Our DFT code, r²SCAN DFPT Γ-point phonons, permittivity and Born charges with their ground state (9 atoms, 100 k-points, further k-points of its own for the field's response): 23 s on 16 vCPUs (AMD EPYC).", "pydefect, finite-size charge corrections, 9 runs: 3 to 4 s each on 4 vCPUs, summing to 32 s.", "Its runs, timed or not, include those on the perfect crystal, and the semilocal search for the defect's structures."]}}